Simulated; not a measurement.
{"formula": "Sr3Fe3SbSi2O14", "space_group": "P321", "property": "magnetic ordering temperature, exchange couplings and magnons", "method": {"name": "r²SCAN+U (U = 2.5 eV on Fe) fit to collinear orders' energies, with a classical Monte Carlo", "program": "The DFT code and UppASD 6.0.2", "known_error": "On oxides and fluorides with a U it was mostly too low, and came within a quarter of the measured ordering temperature for 7 of 9 in our first test but only 1 of 11 in a second, where it gave 0.1 to 2 times the measured one, and it was far too high for a ferromagnetic iodide."}, "notes": ["These values belong to the calculated collinear order, which may well not be the real one, and another order would have others.", "The couplings are from the energies of collinear orders, with the relaxed crystal held. 11 runs were made, in cells of up to 46 atoms. The k-meshes have 16 to 36 points.", "The model leaves out anisotropy, which can hold a collinear order against a small gain.", "The Curie–Weiss temperature is much rougher than an ordering temperature, and can have the wrong sign where couplings compete.", "A coupling's neighbours are the number of such pairs that an atom of its first site has, on average.", "With the same couplings, quantum spins S would have mean-field and Curie–Weiss temperatures (S + 1)/S times as large as these classical ones.", "With a U the couplings and magnons may still be too strong. Classical spins order too low, which can hide that in the temperature.", "The values leave out spin–orbit coupling.", "The remaining notes are on the crystal's structure and ground state.", "In our tests on oxides, the gap in r²SCAN with a U missed measured ones by 0.5 eV on average, and was about as often too wide as too narrow.", "r²SCAN+U can choose the wrong magnetic order, or give one to a crystal that really has none."], "caution": "Some of these results are doubtful; see the notes after them.", "values": {"curie_temperature_K": null, "mean_field_temperature_K": null, "curie_weiss_temperature_K": -95, "model_keeps_the_order": false, "magnon_bandwidth_meV": null, "mean_spins_with_what_they_induce_μB": {"Fe": 5.0}, "chief_couplings": [{"pair": "Fe–Fe", "distance_Å": 3.59, "neighbours": 2, "spins": "67% opposed", "J_meV": -3.08}, {"pair": "Fe–Fe", "distance_Å": 5.17, "neighbours": 2, "spins": "parallel", "J_meV": -0.25}, {"pair": "Fe–Fe", "distance_Å": 5.52, "neighbours": 4, "spins": "67% opposed", "J_meV": -2.46}, {"pair": "Fe–Fe", "distance_Å": 6.29, "neighbours": 2, "spins": "67% opposed", "J_meV": -4.02}]}, "structure": {"cell": {"a": 8.329, "c": 5.166}, "sites": [["Sr", "3e", 0.4323, 0, 0], ["Fe", "3f", 0.7515, 0, 0.5], ["Sb", "1a", 0, 0, 0], ["Si", "2d", "1/3", "2/3", 0.4627], ["O", "2d", "1/3", "2/3", 0.7726], ["O", "6g", 0.0888, 0.2201, 0.7731], ["O", "6g", 0.1679, 0.6932, 0.3315]], "relaxed_in": "r²SCAN+U (U = 2.5 eV on Fe)", "starting_structure": "a calculated one from the Materials Cloud three-dimensional crystals database, as copied in the data set Massive Atomic Diversity"}, "ground_state": {"method": "r²SCAN+U", "program": "dft", "energy_above_hull_meV_per_atom": 0, "magnetic_order": "ferrimagnetic", "kind_of_order_is_decided_in_this_method": false}, "notes_on_the_results": {"notes": ["They are fitted to E = −Σ J e·e over pairs of unit vectors, so a positive J favours parallel spins. There are 4 couplings, out to 6.3 Å, which take in those of longer bonds. The fit misses the energies by 0.04 meV per spin, where those energies span 16 meV per spin.", "All of one atom's couplings add up to: Fe +7.52 meV. In such a sum each counts as positive where it favours this order. In the model, parallel spins lie 16 meV per spin above this order, with the structure held.", "Cooled in UppASD, the model ends in a spiral or canted state, 4.1 meV per spin below this order. That gain is 52.4% of the cooled state's energy. In that state the Fe–Fe pairs at 5.52 Å that are parallel in this order have a mean cosine of −0.50, and the Fe–Fe pairs at 6.29 Å that are parallel in this order have a mean cosine of −1.00.", "In a classical Monte Carlo (UppASD) the cooled state orders at 37 K, against 61 K in mean field. Since that state isn't the collinear order that was calculated, neither of its temperatures is given as a value. In a ferrimagnet the Curie–Weiss temperature describes only the susceptibility far above the transition, and says little about the transition itself.", "The remaining notes are on the crystal's structure and ground state.", "The magnetic order is undecided, since most of the net moment is that of Fe spins, alone or in chains or layers, on which the other spins' couplings largely cancel, and no order was obtained that differs only in that these alternate.", "A non-collinear magnetic order, of which none was calculated, is likely to be lower."]}, "run_times": {"this_property": ["r²SCAN+U single point, 2 runs (23 atoms, 36 k-points, spin-polarised): 59 to 61 s each on 4 vCPUs (AMD EPYC).", "r²SCAN+U single point, 9 runs (46 atoms, spin-polarised): from 17 s to 2.6 min (both of those: 16 k-points) on 16 vCPUs, summing to 7.0 min.", "UppASD, classical Heisenberg Monte Carlo temperature scan with the model's ground state (3 spins and 15 couplings per cell, supercells of some thousands of spins): 22 s on 16 vCPUs (Intel Xeon).", "Together these used 2.1 vCPU-hours."]}}